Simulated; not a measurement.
{"formula": "La2ON", "space_group": "R-3m", "property": "Bader charges", "method": {"name": "r²SCAN, with Bader's analysis of the density", "program": "our DFT code", "known_error": "In our tests on over 100 crystals, our DFT code's and VASP's mean charges of an element differed by 0.01 e in the median, and by about 0.3 e at most, in perchlorates, where our DFT code's match a calculation with all the electrons."}, "notes": ["A Bader charge is not an oxidation state: in a salt it's usually smaller, and in an alloy it also counts how the atoms share the space.", "Our own script averages the atoms' charges, and gives any maximum of the density on a bond between two like atoms of a non-metal or metalloid to those atoms.", "Electrons between the atoms, as in an electride, count as an atom's unless the density has a maximum there."], "values": {"mean_charges_e": {"La": 1.67, "O": -1.48, "N": -1.86}, "mean_basin_volumes_Å3": {"La": 20.4, "O": 14.2, "N": 15.9}}, "structure": {"cell": {"a": 3.691, "c": 18.078}, "sites": [["La", "6c", 0, 0, 0.2482], ["O", "3a", 0, 0, 0], ["N", "3b", 0, 0, 0.5]], "relaxed_in": "r²SCAN", "starting_structure": "a calculated one from the Alexandria database"}, "ground_state": {"method": "r²SCAN", "program": "our DFT code", "energy_above_hull_meV_per_atom": 0, "magnetic_order": "none"}, "run_times": {"this_property": ["Our DFT code, r²SCAN single point with Bader charges (4 atoms, 2,916 k-points): 11 s on 4 vCPUs (AMD EPYC)."]}}